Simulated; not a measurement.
{"formula": "Ga7Al3", "space_group": "P-1", "property": "Bader charges", "method": {"name": "r²SCAN, with Bader's analysis of the density", "program": "our DFT code", "known_error": "In our tests on over 100 crystals, our DFT code's and VASP's mean charges of an element differed by 0.01 e in the median, and by about 0.3 e at most, in perchlorates, where our DFT code's match a calculation with all the electrons."}, "notes": ["Sites are numbered by element in the order of the structure's list, and are given only where an element's atoms differ by 0.05 e or more.", "A Bader charge is not an oxidation state: in a salt it's usually smaller, and in an alloy it also counts how the atoms share the space.", "Our own script averages the atoms' charges, and gives any maximum of the density on a bond between two like atoms of a non-metal or metalloid to those atoms.", "Electrons between the atoms, as in an electride, count as an atom's unless the density has a maximum there.", "The remaining notes are on the crystal's structure and ground state.", "The crystal's structure is within 0.1 Å of space group C2/m."], "caution": "The crystal's structure or ground state is in some doubt; see the notes after the results.", "structure": {"cell": {"a": 2.887, "b": 5.496, "c": 11.792, "alpha": 107.25, "beta": 83.44, "gamma": 89.73}, "sites": [["Ga", "1a", 0, 0, 0], ["Ga", "2i", 0.2945, 0.5765, 0.4144], ["Ga", "2i", 0.1191, 0.1023, 0.7931], ["Ga", "2i", 0.5743, 0.608, 0.8194], ["Al", "1c", 0, 0.5, 0], ["Al", "2i", 0.2891, 0.0678, 0.408]], "relaxed_in": "r²SCAN", "starting_structure": "a calculated one from the Alexandria database"}, "values": {"mean_charges_e": {"Ga": -0.35, "Al": 0.81}, "charges_of_unlike_sites_e": {"Ga1": -0.22, "Ga2": -0.48, "Ga3": -0.45, "Ga4": -0.18}, "mean_basin_volumes_Å3": {"Ga": 19.8, "Al": 13.0}}, "ground_state": {"method": "r²SCAN", "program": "our DFT code", "energy_above_hull_meV_per_atom": 102, "magnetic_order": "none"}, "notes_on_the_results": {"notes": ["The remaining notes are on the crystal's structure and ground state.", "The crystal's relaxation moved far from the starting structure."]}, "run_times": {"this_property": ["Our DFT code, r²SCAN single point with Bader charges (10 atoms, 560 k-points): 21 s on 16 vCPUs (AMD EPYC)."]}}